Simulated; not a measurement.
{"formula": "CaMn3O5", "space_group": "P2_1/m", "property": "magnetic ground state among collinear orders", "method": {"name": "r²SCAN+U (U = 1.7 eV on Mn)", "program": "dft", "known_error": "On oxides and halides with a U in our tests, it told rightly whether a magnet has a net moment or is an antiferromagnet in 158 of 184, missed measured ordered moments by 0.3 μB on average, and gave an order to 10 of 11 that really have none. Its competing phases and elements may have used any of our builds. Put on one zero, their energies agreed within 0.13 meV per atom in nine of ten, but about one magnetic run in fifty ended in another state."}, "notes": ["The moments are spins alone, and a site's is that within a sphere whose radius is about 0.4 of its atom's shortest bond.", "A label such as Mn1 counts that element's sites, in the structure's order.", "In our tests on oxides, the gap in r²SCAN with a U missed measured ones by 0.5 eV on average, and was about as often too wide as too narrow.", "With a U, an order of the d orbitals can distort a crystal far more than it really does."], "caution": "Some of these results are doubtful; see the notes after them.", "structure": {"cell": {"a": 3.13, "b": 12.531, "c": 5.258, "beta": 106.34}, "sites": [["Ca", "2e", 0.4585, 0.25, 0.9389], ["Mn", "2a", 0, 0, 0], ["Mn", "4f", 0.2892, 0.6085, 0.5482], ["O", "2e", 0.8017, 0.25, 0.6025], ["O", "4f", 0.0547, 0.1342, 0.1735], ["O", "4f", 0.4336, 0.0464, 0.7313]], "relaxed_in": "r²SCAN+U (U = 1.7 eV on Mn)", "starting_structure": "a calculated one from the Open Quantum Materials Database"}, "values": {"magnetic_order": "antiferromagnetic", "kind_of_order_is_decided_in_this_method": true, "net_moment_μB_per_formula_unit": 0.0, "site_moments_μB": {"Mn1": [3.35, -3.35], "Mn2": [3.7, -3.7], "O2": [0.05, -0.05], "O3": [0.03, -0.03]}, "list_of_orders_from_another_structure_or_filling": [{"order": "the ground state's order (spins opposed in all of the Mn1–Mn2 pairs at 3.07 Å, half at 3.09 Å, none at 4.37 Å and half of the Mn1–Mn1 pairs at 5.28 Å)", "energy_meV_per_magnetic_atom": -9.5}, {"order": "spins opposed in none of the Mn1–Mn2 pairs at 3.07 Å, all at 3.09 Å, none at 4.37 Å and all of the Mn1–Mn1 pairs at 5.28 Å", "energy_meV_per_magnetic_atom": -5.1}, {"order": "parallel spins", "energy_meV_per_magnetic_atom": 0}, {"order": "spins opposed in all of the Mn1–Mn2 pairs at 3.07 Å, all at 3.09 Å, all at 4.37 Å and none of the Mn1–Mn1 pairs at 5.28 Å", "energy_meV_per_magnetic_atom": 12.6}]}, "ground_state": {"method": "r²SCAN+U", "program": "dft", "energy_above_hull_meV_per_atom": 33}, "notes_on_the_results": {"notes": ["By their coarse meshes of k-points, the list's energies can be several meV off.", "The runs in the list of orders had another structure, spin state or filling of the orbitals than the ground state, so their energies don't measure the coupling of its spins.", "The crystal's relaxation began in space group Cmcm with 18 atoms in the primitive cell, and didn't keep that symmetry.", "Spins are opposed in 2/3 of the Mn1–Mn2 pairs at 3.08 Å and in 2/3 of the Mn2–Mn2 pairs at 3.13 Å. The pairs that O bridges at over 140° are Mn–O–Mn at 4.33 Å (168°) and 4.46 Å (173°), all parallel.", "This is the lowest state found from 23 collinear starts. The list's distances and energies, per Mn, are from rougher runs with fewer k-points, on the structure to which parallel spins first relaxed. With the two compared states relaxed and with the full k-points, this state lies 24 meV per Mn below parallel spins. The list leaves out further states, from +5.8 up.", "This order ends lower than in the list, after a relaxation that strains the crystal by up to 1.2% and shifts atoms by up to 0.22 Å.", "Parallel spins gain 21 meV per Mn by a distortion that changes the crystal's symmetry, to which an opposed order led, and the comparison allows for that.", "The electrons with a U may settle in several states, and this is the lowest that a search found in this cell. The orbitals with a U have less symmetry than the starting structure, and the atoms were free to follow."]}}